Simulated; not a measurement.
{"title": "On MnCl₂(10-14), one Mn atom takes 1 NH₂ in exchange for the surface's halide", "sort": "ligand exchange", "process": "A model of a step in thermal atomic layer etching. Materials and reagents are varied systematically, so this pair needn't be a known or workable etch.", "surface": "MnCl₂(10-14). The reacting atom is one of the top Mn atoms, chosen for its low coordination. It starts with 5 Cl as neighbours, of which no Cl is terminal.", "notation": "Each energy is that of its equation's right side less the left, so it's negative where energy is released. What isn't in square brackets is a gas.", "series": [{"series": "On chlorides, heavier halides and chlorinated surfaces, a metal atom takes 1 NH₂ in exchange for the surface's halide", "what_changes": "the surface", "here": "MnCl₂(10-14)"}, {"series": "On the (10-14) face of a dichloride of the CdCl₂ type, a metal atom takes 1 NH₂ in exchange for the surface's halide", "what_changes": "the compound", "here": "MnCl₂"}, {"series": "On MnCl₂(10-14), one Mn atom takes 1 of an anionic ligand in exchange for the surface's halide", "what_changes": "the ligand", "here": "NH₂"}, {"series": "On MnCl₂(10-14), one Mn atom takes one NH₂ after another", "what_changes": "their number", "here": 1}], "method": {"slab": "The slab was cut from the crystal, at r²SCAN+rVV10's lattice, as a stoichiometric and nonpolar one whose ending the learned potential PET-MAD chose. Both its sides were relaxed in r²SCAN+rVV10 before its lowest atoms were held. Its ions start in high spin, all parallel. The searches for lower electronic states keep that order, and no Hubbard U is used. For this record DFT relaxed all but the 18 held atoms of the slab's 72 (Mn₂₄Cl₄₈), in a periodic cell of 13.15 by 13.15 Å at 66° (1.58 nm²) that is 27.5 Å high.", "dft": "Plane-wave PAW DFT in our DFT code, with a cutoff of 570 eV (around which the plane waves fade out), the Γ point alone, Gaussian smearing of 0.02 eV and a dipole correction. Each gas is one molecule in a box, at the same cutoff. Structures were converged on r²SCAN+rVV10's own forces, to 0.03 eV/Å unless a doubt says otherwise, by our optimiser, in which a learned potential only chooses the next point. Each energy is then a single point with a search for lower electronic states, magnetic ones included. The values in HSE06-D3(BJ), rev-vdW-DF2, RPBE and ωB97M-V are such single points on r²SCAN+rVV10's structures, and not those methods' own minima or saddles. RPBE has no dispersion term, so can put a state that dispersion binds, as it does a large adsorbed molecule, far too high.", "search": "Each changed surface was searched with the potential PET-MAD-S 1.6, learned from r²SCAN without spin, with D3(BJ) added, in 144 to 480 relaxations from random starts, short hot dynamics, ligands placed anew and hops of anions. That potential was shown Mg in place of Mn. The lowest forms were then annealed and ranked again by a second learned potential, for further starts. Only forms in which every ligand is whole and bonded to the reacting atom, and no other metal atom has moved by over 1.6 Å, were counted. Those counts include a deeper search, from new starts and with more moves of anions, for the surface without its Mn atom and 2 Cl. The vacancy was also searched without the limit on moves, which gained 0.1 eV at most. Molecules' shapes and spins were searched with the learned potential OrbMol-v2. DFT relaxed the lowest one or few of each, and its own lowest is given. A lower form may exist.", "crystal": "The bulk crystal is MnCl₂ in the space group R-3m, relaxed in r²SCAN+rVV10, with a 7×7×7 mesh of k-points. It starts as a ferromagnet, and its largest moment in μB ends at 4.6 in HSE06-D3(BJ), 4.6 in RPBE, 4.5 in rev-vdW-DF2, 4.6 in r²SCAN+rVV10 and 4.6 in ωB97M-V."}, "known_errors": ["This sort missed our check against the temperatures at which chlorosilanes and TiCl₄ begin to etch fluoride powders, which tests only an order. Over 17 cases, the energy of an atom's whole removal from one flat face in r²SCAN+rVV10 put 28 of 38 like pairs (74%) in the measured order, where the mark was 75% and chance gives 50%. Those cases rest on seven slabs, and no other ligand or sort of surface was tested.", "A search with twice the effort and another seed led DFT to a form of one of the changed surfaces over 0.1 eV lower in 11 of 46 repeated cases (by up to 1.33 eV). Those repeats were made without any deeper search. On halides, slabs with 1.5 to 2.1 times the atoms changed 12 cases' energies by 0.076 eV on average (2.1% of their mean size), and by at most 0.22. VASP, on the same structures and where it found the same total moments, changed 26 cases' energies by 0.035 eV on average (1.3% of their mean size), and by at most 0.18. A finer k-mesh changed 24 cases' energies by 0.007 eV on average (0.2% of their mean size), and by at most 0.08.", "With two or more ligands on the atom, one search alone can miss a far lower form. ", "Molecules and crystals passed our check of the changes between like cases, against measured or tabulated enthalpies, which include the vibrations that these energies lack. r²SCAN+rVV10's mean errors, with their shares of the enthalpies' mean size, were 0.17 eV (5%) for 19 sublimations of halides, 0.10 eV (9%) for 13 gaseous dimers and adducts, 0.31 eV (33%) for 9 gas reactions that each exchange two to four F for Cl (half of it from InF₃ alone) and 0.33 eV (35%) for 4 reactions that form gaseous acetylacetonates. In the first two groups its values mostly lie above the enthalpies. On r²SCAN+rVV10's structures the four shares were 4, 8, 50 and 52% in HSE06-D3(BJ); 11, 10, 39 and 46% in rev-vdW-DF2; 43, 42, 41 and 53% in RPBE; 4, 5, 35 and 24% in ωB97M-V.", "Energies are electronic ones, extrapolated to no smearing, with no zero-point, thermal or entropy terms and no spin–orbit coupling. They hold for this slab and coverage, and the slab's size wasn't varied for this case.", "These are differences between minima. No barrier was calculated, nor any decomposition of the ligands, and each gas is the one written molecule, though some would condense or form larger ones."], "values": [{"quantity": "energy to take up the last ligand from its acid", "definition": "[the starting surface] + NH₃ → [the surface with 1 NH₂ on its Mn atom and 1 Cl fewer] + HCl", "eV": {"r²SCAN+rVV10": 0.98, "HSE06-D3(BJ)": 1.0, "rev-vdW-DF2": 0.89, "RPBE": 0.89, "ωB97M-V": 0.97}, "agreement": "The 4 methods with dispersion agree on the sign, and span 0.11 eV, or 11% of r²SCAN+rVV10's value. RPBE, without dispersion, has the same sign as r²SCAN+rVV10."}, {"quantity": "energy for the atom to leave with its ligands", "definition": "[the surface with 1 NH₂ on its Mn atom and 1 Cl fewer] → [the surface without its Mn atom and 2 Cl] + MnCl(NH₂)", "eV": {"r²SCAN+rVV10": 3.16, "HSE06-D3(BJ)": 3.36, "rev-vdW-DF2": 2.63, "RPBE": 1.44, "ωB97M-V": 3.46}, "agreement": "The 4 methods with dispersion agree on the sign, and span 0.83 eV, or 26% of r²SCAN+rVV10's value. RPBE, without dispersion, has the same sign as r²SCAN+rVV10."}, {"quantity": "energy for the atom to leave as its plain halide", "definition": "[the starting surface] → [the surface without its Mn atom and 2 Cl] + MnCl₂", "eV": {"r²SCAN+rVV10": 2.81, "HSE06-D3(BJ)": 3.01, "rev-vdW-DF2": 2.31, "RPBE": 1.07, "ωB97M-V": 3.09}, "agreement": "The 4 methods with dispersion agree on the sign, and span 0.78 eV, or 28% of r²SCAN+rVV10's value. RPBE, without dispersion, has the same sign as r²SCAN+rVV10."}, {"quantity": "energy of the whole removal from this site", "definition": "[the starting surface] + NH₃ → [the surface without its Mn atom and 2 Cl] + MnCl(NH₂) + HCl", "eV": {"r²SCAN+rVV10": 4.14, "HSE06-D3(BJ)": 4.36, "rev-vdW-DF2": 3.52, "RPBE": 2.33, "ωB97M-V": 4.43}, "agreement": "The 4 methods with dispersion agree on the sign, and span 0.91 eV, or 22% of r²SCAN+rVV10's value. RPBE, without dispersion, has the same sign as r²SCAN+rVV10."}, {"quantity": "energy of the whole removal from the bulk crystal", "definition": "[one Mn atom's share of the bulk crystal] + NH₃ → MnCl(NH₂) + HCl", "eV": {"r²SCAN+rVV10": 3.62, "HSE06-D3(BJ)": 3.76, "rev-vdW-DF2": 3.1, "RPBE": 2.12, "ωB97M-V": 3.81}, "agreement": "The 4 methods with dispersion agree on the sign, and span 0.71 eV, or 20% of r²SCAN+rVV10's value. RPBE, without dispersion, has the same sign as r²SCAN+rVV10."}], "states": {"about": "All of these are r²SCAN+rVV10's, unless a key names another method. An atom's number is its place in the cell, and a bonded neighbour is any atom within about 1.3 times the sum of the covalent radii. Atoms' moments are Hirshfeld's. A slab's gap and edges are those of the whole thin slab at its k-points, surface states and underside included, so they aren't the material's own. Where a molecule has no bound empty level, its LUMO is a state of its box. The dipole is the whole cell's, and is positive where its positive end is on top. Numbers differ from state to state. Positions are those of the reacting atom, its ligands and their bonded neighbours, or of the atoms around a vacancy, with the vacuum along +z.", "each": [{"state": "the starting surface", "formula": "Mn₂₄Cl₄₈", "bonded_neighbours_Å": {"Mn10": "Cl62 2.41, Cl61 2.41, Cl28 2.46, Cl59 2.59, Cl60 2.59"}, "bonds_that_tie_it_to_the_surface_Å": {"Mn10": [2.41, 2.41, 2.46, 2.59, 2.59]}, "bader_charges_e": {"Mn10": 1.41}, "moments_muB": {"cell": 120.0, "Mn10": 4.63, "sizes on the other Mn": "4.61 to 4.63"}, "gap_eV": {"r²SCAN+rVV10": 2.5, "HSE06-D3(BJ)": 4.2}, "band_edges_from_the_vacuum_eV": {"r²SCAN+rVV10": {"highest_filled": -6.2, "lowest_empty": -3.71}, "HSE06-D3(BJ)": {"highest_filled": -7.09, "lowest_empty": -2.89}}, "dipole_e_Å": 0.0, "positions_Å": "Mn10 12.88 0.41 13.81; Cl28 13.06 0.14 11.37; Cl59 15.41 -0.12 13.95; Cl60 12.34 -2.12 13.95; Cl61 13.61 2.65 14.31; Cl62 10.54 0.65 14.31"}, {"state": "the surface with 1 NH₂ on its Mn atom and 1 Cl fewer", "formula": "Mn₂₄NH₂Cl₄₇", "other_starts_relaxed_by_dft_lie_higher_by_eV": [0.0, 0.17, 0.35], "bonded_neighbours_Å": {"Mn10": "N72 2.09, Cl61 2.44, Cl28 2.47, Cl59 2.63, Cl60 2.67"}, "bonds_that_tie_it_to_the_surface_Å": {"Mn10": [2.44, 2.47, 2.63, 2.67]}, "ligands'_bonds_to_metal_atoms_Å": ["NH₂: N72–Mn10 2.09, N72–Mn22 2.09"], "rise_from_its_starting_place_Å": -0.03, "bader_charges_e": {"Mn10": 1.41, "N72": -1.33, "sum over the ligands": -0.6}, "moments_muB": {"cell": 120.0, "Mn10": 4.65, "sizes on the other Mn": "4.60 to 4.65"}, "gap_eV": {"r²SCAN+rVV10": 2.05, "HSE06-D3(BJ)": 3.76}, "band_edges_from_the_vacuum_eV": {"r²SCAN+rVV10": {"highest_filled": -5.58, "lowest_empty": -3.53}, "HSE06-D3(BJ)": {"highest_filled": -6.47, "lowest_empty": -2.71}}, "dipole_e_Å": 0.14, "positions_Å": "Mn10 12.93 0.52 13.78; Mn22 15.82 2.41 13.78; Cl28 13.08 0.13 11.34; Cl59 15.46 -0.18 13.95; Cl60 12.33 -2.08 13.95; Cl61 10.55 0.70 14.28; N72 13.76 2.41 14.13; H73 13.30 3.11 13.54; H74 13.55 2.73 15.08"}, {"state": "NH₃", "formula": "NH₃", "bonded_neighbours_Å": {"H1": "N2 1.01"}, "bader_charges_e": {"H1": 0.35, "N2": -1.05}}, {"state": "HCl", "formula": "HCl", "bonded_neighbours_Å": {"H1": "Cl2 1.28"}, "bader_charges_e": {"H1": 0.29, "Cl2": -0.29}}, {"state": "the surface without its Mn atom and 2 Cl", "formula": "Mn₂₃Cl₄₆", "bonded_neighbours_Å": {"Cl27": "Mn22 2.41, Mn23 2.41", "Cl58": "Mn21 2.30, Mn22 2.53", "Cl59": "Mn14 2.30, Mn23 2.53", "Mn22": "Cl27 2.41, Cl58 2.53, Cl52 2.53, Cl57 2.61, Cl48 2.61, Cl46 2.66", "Mn23": "Cl27 2.41, Cl59 2.53, Cl52 2.53, Cl44 2.61, Cl55 2.61, Cl50 2.66", "Mn21": "Cl58 2.30, Cl63 2.35, Cl57 2.43, Cl56 2.44", "Mn14": "Cl59 2.30, Cl60 2.35, Cl44 2.43, Cl45 2.44"}, "moments_muB": {"cell": 115.0, "sizes on the other Mn": "4.60 to 4.63"}, "gap_eV": {"r²SCAN+rVV10": 2.47, "HSE06-D3(BJ)": 4.17}, "dipole_e_Å": 0.17, "positions_Å": "Mn14 9.83 -2.12 13.86; Mn21 16.43 2.19 13.86; Mn22 15.44 -0.28 11.58; Mn23 12.49 -2.21 11.58; Cl27 13.07 0.13 11.41; Cl58 15.49 0.10 14.08; Cl59 12.12 -2.10 14.08"}, {"state": "MnCl(NH₂)", "formula": "MnNH₂Cl", "bonded_neighbours_Å": {"Mn1": "N3 1.87, Cl2 2.18"}, "bader_charges_e": {"Mn1": 1.29, "Cl2": -0.7, "N3": -1.33}, "moments_muB": {"molecule": 5.0, "Mn1": 4.73, "N3": 0.12, "Cl2": 0.11}, "homo_lumo_gap_eV": {"r²SCAN+rVV10": 2.67, "HSE06-D3(BJ)": 3.64}, "positions_Å": "Mn1 7.76 8.73 8.37; Cl2 7.54 10.70 9.30; N3 7.95 7.06 7.57; H4 8.46 6.28 7.96; H5 7.54 6.77 6.70"}, {"state": "MnCl₂", "formula": "MnCl₂", "bonded_neighbours_Å": {"Mn1": "Cl2 2.16, Cl3 2.16"}, "bader_charges_e": {"Mn1": 1.31, "Cl3": -0.66}, "moments_muB": {"molecule": 5.0, "Mn1": 4.75, "Cl2": 0.13, "Cl3": 0.13}}]}, "run_times": ["r²SCAN+rVV10 relaxation in our DFT code, with the learned potential PET-MAD choosing the steps, 7 runs (69 to 74 atoms): 179 to 532 s each on 16 vCPUs (AMD EPYC, Intel Xeon).", "r²SCAN+rVV10 single point in our DFT code, with a search for lower electronic states, 7 runs (69 to 74 atoms): 123 to 367 s each on 16 vCPUs (AMD EPYC, Intel Xeon, Intel Xeon 6975P-C, Intel Xeon Platinum 8488C).", "search for low forms with the learned potential PET-MAD and D3(BJ), 5 runs (69 to 74 atoms): 456 to 1,474 s each on 16 vCPUs (AMD EPYC, Intel Xeon).", "search for low forms with the learned potential PET-MAD and D3(BJ) (72 atoms): 858 s on 32 vCPUs (AMD EPYC).", "rev-vdW-DF2 single point in our DFT code, with a search for lower electronic states, 4 runs (69 to 74 atoms): 45 to 175 s each on 16 vCPUs (AMD EPYC, Intel Xeon Platinum 8488C).", "RPBE single point in our DFT code, with a search for lower electronic states, 4 runs (69 to 74 atoms): 33 to 110 s each on 16 vCPUs (AMD EPYC, Intel Xeon 6975P-C).", "HSE06-D3(BJ) single point in our DFT code, with a search for lower electronic states, 3 runs (69 to 72 atoms): 20 to 24 s each on one H200.", "ωB97M-V single point in our DFT code, with a search for lower electronic states, 2 runs (69 to 72 atoms): 53 to 66 s each on one H200.", "anneals by molecular dynamics, and relaxations with a learned potential, and not DFT, 3 runs (69 to 74 atoms): 52 to 120 s each on one shared H100.", "HSE06-D3(BJ) single point in our DFT code, with a search for lower electronic states (74 atoms): 41 s on one H100.", "ωB97M-V single point in our DFT code, with a search for lower electronic states, 2 runs (69 to 74 atoms): 72 to 73 s each on one H100.", "search for a molecule's low forms with the learned potential OrbMol-v2, 4 runs (2 to 5 atoms): 9 to 37 s each on 8 vCPUs (AMD EPYC).", "r²SCAN+rVV10 relaxation of a molecule in our DFT code, with the learned potential OrbMol-v2 choosing the steps, 4 runs (2 to 5 atoms): 13 to 67 s each on 16 vCPUs (AMD EPYC, Intel Xeon).", "r²SCAN+rVV10 single point of a molecule in our DFT code, with a search for lower electronic states, 4 runs (2 to 5 atoms): 37 to 525 s each on 8 vCPUs (AMD EPYC, Intel Xeon).", "rev-vdW-DF2 single point of a molecule in our DFT code, with a search for lower electronic states, 4 runs (2 to 5 atoms): 21 to 115 s each on 8 vCPUs (AMD EPYC, Intel Xeon).", "RPBE single point of a molecule in our DFT code, with a search for lower electronic states, 4 runs (2 to 5 atoms): 9 to 65 s each on 8 vCPUs (AMD EPYC, Intel Xeon).", "HSE06-D3(BJ) single point of a molecule in our DFT code, with a search for lower electronic states, 2 runs (2 to 4 atoms): 17 to 54 s each on 8 vCPUs (AMD EPYC, Intel Xeon).", "ωB97M-V single point of a molecule in our DFT code, with a search for lower electronic states, 2 runs (2 to 4 atoms): 60 to 191 s each on 8 vCPUs (AMD EPYC, Intel Xeon).", "HSE06-D3(BJ) single point of a molecule in our DFT code, with a search for lower electronic states (5 atoms): 11 s on one H100.", "ωB97M-V single point of a molecule in our DFT code, with a search for lower electronic states (5 atoms): 27 s on one H100.", "HSE06-D3(BJ) single point of a molecule in our DFT code, with a search for lower electronic states (3 atoms): 15 s on one H200.", "ωB97M-V single point of a molecule in our DFT code, with a search for lower electronic states (3 atoms): 23 s on one H200.", "r²SCAN+rVV10 single point of the bulk crystal in our DFT code, with a search for lower electronic states (3 atoms): 7 s on 16 vCPUs (AMD EPYC).", "rev-vdW-DF2 single point of the bulk crystal in our DFT code, with a search for lower electronic states (3 atoms): 6 s on 16 vCPUs (AMD EPYC).", "RPBE single point of the bulk crystal in our DFT code, with a search for lower electronic states (3 atoms): 6 s on 16 vCPUs (AMD EPYC).", "HSE06-D3(BJ) single point of the bulk crystal in our DFT code, with a search for lower electronic states (3 atoms): 14 s on one H100.", "ωB97M-V single point of the bulk crystal in our DFT code, with a search for lower electronic states (3 atoms): 23 s on one H200."]}